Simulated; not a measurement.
{"formula": "Eu2P3O10", "space_group": "Cm", "property": "Bader charges", "method": {"name": "r²SCAN, with Bader's analysis of the density", "program": "our DFT code", "known_error": "In our tests on over 100 crystals, our DFT code's and VASP's mean charges of an element differed by 0.01 e in the median, and by about 0.3 e at most, in perchlorates, where our DFT code's match a calculation with all the electrons."}, "notes": ["Sites are numbered by element in the order of the structure's list, and are given only where an element's atoms differ by 0.05 e or more.", "A Bader charge is not an oxidation state: in a salt it's usually smaller, and in an alloy it also counts how the atoms share the space.", "Our own script averages the atoms' charges, and gives any maximum of the density on a bond between two like atoms of a non-metal or metalloid to those atoms.", "Electrons between the atoms, as in an electride, count as an atom's unless the density has a maximum there.", "The remaining notes are on the crystal's structure and ground state.", "r²SCAN can make the volume of a compound of divalent Eu 5% too small. It also binds trivalent Eu too weakly, by about 0.6 eV for each Eu atom beyond its usual error, in our test against measurement.", "r²SCAN can choose the wrong magnetic order in a metal."], "caution": "The crystal's structure or ground state is in some doubt; see the notes after the results.", "structure": {"cell": {"a": 5.479, "b": 14.542, "c": 4.806, "beta": 99.01}, "sites": [["Eu", "4b", 0, 0.1459, 0], ["P", "2a", 0.4458, 0, 0.7754], ["P", "4b", 0.0754, 0.3372, 0.4768], ["O", "2a", 0.2477, 0, 0.9611], ["O", "2a", 0.7118, 0, 0.9067], ["O", "4b", 0.138, 0.2753, 0.7321], ["O", "4b", 0.3078, 0.3847, 0.4202], ["O", "4b", 0.3848, 0.0854, 0.5714], ["O", "4b", 0.4123, 0.204, 0.224]], "relaxed_in": "r²SCAN", "starting_structure": "a guess, made by putting other elements into another crystal's structure, and relaxing or resizing it with learned potentials"}, "values": {"mean_charges_e": {"Eu": 2.02, "P": 3.87, "O": -1.56}, "charges_of_unlike_sites_e": {"O1": -1.55, "O2": -1.55, "O3": -1.55, "O4": -1.55, "O5": -1.61, "O6": -1.56}, "mean_basin_volumes_Å3": {"Eu": 16.7, "P": 2.8, "O": 14.7}}, "ground_state": {"method": "r²SCAN", "program": "our DFT code", "energy_above_hull_meV_per_atom": 0, "magnetic_order": "ferromagnetic", "kind_of_order_is_decided_in_this_method": false}, "notes_on_the_results": {"notes": ["The remaining notes are on the crystal's structure and ground state.", "Its Eu has a moment of about 6 μB, which marks it as trivalent, or nearly so. The real trivalent ion has no moment in its ground state, since its orbital moment, which is left out here, cancels its spin. r²SCAN also puts its one empty majority-spin 4f level at or just above the Fermi level, which closes any real gap or makes it far too narrow.", "The magnetic order is undecided, since the lowest states are too close to rank with confidence.", "r²SCAN puts europium's filled 4f states too high, which often closes a gap, and then makes its magnetic order unreliable. In that functional the crystal's electrons nearly fill whole bands, so the real one may well be a semiconductor."]}, "run_times": {"this_property": ["Our DFT code, r²SCAN single point with Bader charges (15 atoms, 448 k-points, spin-polarised): 4.3 min on 16 vCPUs (Intel Xeon)."]}}